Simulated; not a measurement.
{"material": "amorphous SiO₂/largely crystalline HfO₂ with an oxide layer of 75% W and 25% Sr", "family": "dipole layers between amorphous silica and largely crystalline hafnia", "design": {"dopant": "W", "codopant": "Sr", "share": 25}, "added_cations_1e14_per_cm2": {"Sr": 1.81, "W": 5.44}, "method": "Learned potentials made this structure. NEP89 quenched the two films, and PET-MAD relaxed them, and then, with every mass set to 25 u, melted the middle of the stack at 5000 K, held it at 3200 K for 4.5 ps, cooled it to 1400 K in 9 ps and then to 100 K, and relaxed it. r²SCAN at 500 eV (PAW, Γ point, dipole correction) then relaxed it for up to 12 steps, towards 0.12 eV/Å. Atoms tagged 0 stayed where the potentials put them, and those tagged 2 moved as one body. The undoped stacks' and crystalline oxides' values were calculated beforehand in the DFT code, with the same PAW files. A threshold shift is the vacuum step of a blank, which is the same stack with a layer of HfO₂, less this stack's.", "check_against_measurements": "This method missed its check: for six elements, differences between mean shifts were 0.32 V off, where 0.25 was allowed and predicting no change gives 0.44. That supports a large change's direction, and not its size. The other quantities are unchecked. Measured with Sr alone, in other stacks: the most negative of five caps of unknown dose (Kirsch et al., Applied Physics Letters, 2008), whose shifts were 0.25 to 0.6 V in size (Sivasubramani et al., VLSI Symposium 2007). No measured shift was compared for W.", "limits": "There is no silicon channel, gate metal or fixed charge, and the layer was put at the interface by hand. The potentials have no explicit long-range electrostatics. PET-MAD's energies favour large dipoles more than r²SCAN's do, so it probably exaggerates differences between layers. The slab's free faces can set its gap. The melt's height is fixed by an assumed volume for each oxide, which the added thickness mostly repeats.", "note": "This is one small glass. Its step scatters from glass to glass by 0.6 to 1.2 V, depending on the layer, so only the mean of many is a prediction. A state's shares are as the DFT code divides it among the atoms, and another division would give other shares.", "zero_of_the_shifts": "The blank only adds HfO₂ to HfO₂, which should shift nothing, yet its vacuum step lies 0.26 ± 0.05 V from that of the stack with no layer, for an unknown cause. So the zero of these shifts is unsure by about that much, and those from the blank were mostly more negative than the measured ones.", "threshold_shift_of_all_cells_V": {"mean": -0.501, "standard_error": 0.077, "cells": 128, "mean_from_the_stack_with_no_layer": -0.236}, "r2SCAN": {"vacuum_step_hafnia_less_silica_eV": -1.776, "slab_gap_eV": 2.612, "highest_filled_state_shares": {"Si": 0.0, "O": 0.94, "Hf": 0.05, "W": 0.01, "Sr": 0.01}, "lowest_empty_state_shares": {"Si": 0.0, "O": 0.38, "Hf": 0.05, "W": 0.57, "Sr": 0.0}, "threshold_shift_V": -0.306, "largest_force_left_eV_per_angstrom": 0.062, "dopants": {"Sr": {"effective_coordination_number": 4.79, "oxygen_bond_angstrom": 2.512, "share_of_its_oxygens_on_Si": 0.2, "share_of_its_oxygens_on_Hf": 0.4}, "W": {"effective_coordination_number": 4.29, "oxygen_bond_angstrom": 1.817, "share_of_its_oxygens_on_Si": 0.08, "share_of_its_oxygens_on_Hf": 0.56}}, "Si_O_Si_bridges": 47, "oxygens_on_one_Si": 3, "O_O_bonds": 0}, "structure_from_the_learned_potentials": {"cell_angstrom": [10.5, 10.5, 30.0], "elements": "Si Si Si O O Si O Si O O O O O Si O Si O Si O O O Si O O Si O O O O O Si Si Si O Si Si O Si O O O O Si O Si O O O O O Si Si O O O Si Si O O O Si O O Si O O O O O O O O Hf O O O Hf O O O O O O O O O O O Hf Hf O O O O Hf O Hf Hf Hf Hf Hf O O O O Hf O Hf O Hf Hf O O O O Hf O O Hf O Hf Hf Hf O O Hf Hf O Hf Hf O O O O Hf O O O O O O O O O W W O O O O W W O O O O W O O O O O O Sr O O O W O O O Sr", "tags": "1000001001111010101000100000111111001100000110100011111111101111011010001222122122122221111112211121212112121222112111222112211122122121112212211111111111111111111111111111", "positions_angstrom": [[5.209, 6.781, 11.303], [4.351, 6.326, 8.642], [2.448, 8.462, 7.794], [2.838, 4.144, 5.954], [7.627, 9.33, 5.096], [5.653, 1.527, 7.543], [6.083, 8.131, 11.07], [7.677, 0.293, 5.79], [6.146, 0.677, 6.224], [0.999, 2.952, 12.013], [5.98, 5.378, 11.65], [4.05, 6.5, 10.228], [4.602, 6.883, 12.847], [7.079, 5.138, 5.896], [9.886, 7.486, 10.352], [1.261, 4.443, 6.203], [2.37, 3.676, 10.063], [0.442, 7.311, 6.144], [4.081, 2.746, 11.477], [1.574, 8.473, 6.41], [0.241, 3.421, 5.402], [9.214, 2.897, 5.719], [9.378, 5.018, 11.742], [8.537, 1.519, 5.06], [8.112, 7.9, 5.726], [5.745, 7.101, 8.484], [7.882, 7.853, 7.347], [10.353, 6.924, 7.595], [10.24, 3.591, 9.847], [3.599, 9.184, 13.296], [0.408, 7.176, 9.147], [3.639, 0.208, 9.394], [8.848, 6.466, 11.09], [1.18, 5.908, 9.772], [7.291, 6.694, 8.336], [4.309, 4.074, 6.632], [6.638, 1.859, 11.022], [7.18, 8.703, 12.17], [3.362, 9.729, 8.142], [4.557, 2.524, 6.944], [8.149, 4.062, 5.334], [8.451, 0.153, 7.208], [8.473, 1.536, 8.076], [2.495, 1.274, 9.787], [5.436, 2.11, 12.07], [7.405, 5.312, 7.488], [1.412, 8.425, 9.042], [3.285, 7.091, 7.708], [7.002, 2.208, 8.146], [9.685, 7.836, 5.292], [4.777, 8.21, 13.847], [10.022, 3.481, 11.439], [8.22, 7.441, 12.242], [0.727, 3.195, 15.58], [6.426, 5.465, 14.721], [8.088, 1.147, 11.074], [3.7, 10.437, 12.288], [8.791, 1.074, 9.614], [3.907, 9.879, 10.771], [4.376, 4.826, 8.067], [2.475, 2.362, 11.089], [7.842, 6.274, 9.804], [9.058, 2.213, 11.922], [1.114, 4.347, 9.383], [0.984, 4.418, 7.823], [5.029, 0.836, 8.855], [5.062, 0.699, 12.748], [9.368, 2.627, 7.316], [7.881, 10.138, 11.747], [7.318, 6.586, 5.162], [1.026, 5.926, 5.566], [5.529, 4.662, 5.706], [1.135, 9.931, 20.865], [3.798, 6.444, 23.118], [6.285, 1.197, 24.877], [3.798, 9.943, 23.12], [6.494, 3.088, 20.521], [6.328, 6.444, 22.92], [1.08, 6.44, 22.941], [2.492, 1.199, 21.07], [6.284, 4.695, 24.874], [3.486, 1.19, 24.938], [7.755, 4.673, 21.109], [8.725, 8.192, 24.94], [1.04, 4.69, 24.897], [6.285, 8.2, 24.87], [9.054, 2.937, 23.126], [4.256, 5.481, 17.123], [6.639, 9.717, 20.897], [3.966, 4.93, 19.089], [9.344, 8.212, 17.342], [10.48, 6.474, 19.363], [3.621, 8.794, 17.513], [6.327, 9.951, 22.916], [2.337, 6.441, 24.521], [10.468, 1.18, 21.304], [1.343, 6.509, 20.807], [9.266, 4.708, 19.659], [10.172, 1.188, 23.421], [9.374, 1.365, 19.508], [7.578, 9.942, 24.505], [2.513, 4.867, 20.721], [1.082, 9.942, 22.94], [5.191, 6.711, 19.298], [7.397, 9.261, 18.87], [2.336, 2.939, 24.52], [10.158, 9.921, 19.438], [10.169, 4.688, 23.423], [5.163, 8.232, 21.296], [7.578, 6.441, 24.508], [2.337, 9.941, 24.521], [9.054, 9.94, 23.124], [10.427, 8.191, 21.267], [2.095, 4.132, 17.961], [6.329, 2.94, 22.918], [1.55, 3.079, 20.886], [7.774, 8.081, 21.048], [5.11, 1.258, 21.192], [7.577, 2.938, 24.507], [3.485, 8.191, 24.937], [4.916, 4.693, 23.401], [6.539, 6.307, 20.792], [3.87, 8.261, 19.594], [1.082, 2.935, 22.938], [3.8, 2.942, 23.122], [3.12, 6.995, 16.64], [9.153, 8.063, 19.453], [5.76, 1.728, 18.806], [4.915, 8.195, 23.399], [4.917, 1.193, 23.401], [5.14, 9.988, 19.392], [1.041, 8.192, 24.898], [8.724, 4.688, 24.938], [9.818, 10.025, 14.943], [10.17, 8.191, 23.423], [5.859, 4.225, 18.958], [0.031, 4.69, 21.298], [2.447, 8.207, 21.034], [1.041, 1.193, 24.898], [8.727, 1.188, 24.939], [8.184, 3.035, 19.325], [9.055, 6.44, 23.128], [3.484, 4.692, 24.936], [7.957, 6.313, 19.182], [3.88, 1.087, 19.696], [10.232, 8.542, 15.798], [2.639, 10.085, 19.414], [6.299, 8.765, 13.558], [7.704, 0.924, 20.609], [9.656, 4.683, 17.495], [6.687, 0.288, 18.015], [0.811, 4.443, 16.798], [1.435, 5.949, 16.034], [2.453, 0.99, 12.291], [2.774, 0.411, 15.258], [2.668, 6.738, 18.857], [5.422, 4.851, 13.442], [6.043, 3.121, 13.211], [3.597, 1.11, 17.774], [3.49, 2.877, 19.662], [5.993, 10.383, 16.516], [5.161, 4.718, 21.265], [8.31, 0.967, 17.694], [0.756, 1.347, 14.062], [3.821, 4.617, 14.008], [0.225, 2.922, 19.402], [0.954, 0.409, 17.267], [2.553, 10.354, 16.883], [9.819, 7.262, 14.746], [4.445, 7.636, 15.283], [1.583, 8.57, 16.106], [6.703, 5.655, 17.145]]}, "structure_after_r2SCAN": {"cell_angstrom": [10.5, 10.5, 30.0], "elements": "Si Si Si O O Si O Si O O O O O Si O Si O Si O O O Si O O Si O O O O O Si Si Si O Si Si O Si O O O O Si O Si O O O O O Si Si O O O Si Si O O O Si O O Si O O O O O O O O Hf O O O Hf O O O O O O O O O O O Hf Hf O O O O Hf O Hf Hf Hf Hf Hf O O O O Hf O Hf O Hf Hf O O O O Hf O O Hf O Hf Hf Hf O O Hf Hf O Hf Hf O O O O Hf O O O O O O O O O W W O O O O W W O O O O W O O O O O O Sr O O O W O O O Sr", "tags": "1000001001111010101000100000111111001100000110100011111111101111011010001222122122122221111112211121212112121222112111222112211122122121112212211111111111111111111111111111", "positions_angstrom": [[5.176, 6.846, 11.357], [4.351, 6.326, 8.642], [2.448, 8.462, 7.794], [2.838, 4.144, 5.954], [7.627, 9.33, 5.096], [5.653, 1.527, 7.543], [6.052, 8.185, 11.073], [7.677, 0.293, 5.79], [6.146, 0.677, 6.224], [1.007, 3.114, 12.03], [5.962, 5.471, 11.756], [4.062, 6.512, 10.243], [4.585, 7.017, 12.923], [7.079, 5.138, 5.896], [9.868, 7.551, 10.335], [1.261, 4.443, 6.203], [2.368, 3.739, 10.042], [0.442, 7.311, 6.144], [4.091, 2.887, 11.493], [1.574, 8.473, 6.41], [0.241, 3.421, 5.402], [9.214, 2.897, 5.719], [9.374, 5.108, 11.758], [8.537, 1.519, 5.06], [8.112, 7.9, 5.726], [5.745, 7.101, 8.484], [7.882, 7.853, 7.347], [10.353, 6.924, 7.595], [10.224, 3.653, 9.856], [3.575, 9.352, 13.33], [0.389, 7.213, 9.142], [3.638, 0.23, 9.384], [8.837, 6.539, 11.088], [1.158, 5.95, 9.774], [7.291, 6.694, 8.336], [4.309, 4.074, 6.632], [6.646, 1.99, 11.04], [7.174, 8.795, 12.129], [3.362, 9.729, 8.142], [4.557, 2.524, 6.944], [8.149, 4.062, 5.334], [8.451, 0.153, 7.208], [8.473, 1.536, 8.076], [2.536, 1.342, 9.778], [5.446, 2.245, 12.085], [7.405, 5.312, 7.488], [1.408, 8.448, 9.035], [3.285, 7.091, 7.708], [7.002, 2.208, 8.146], [9.685, 7.836, 5.292], [4.786, 8.402, 13.843], [10.014, 3.573, 11.45], [8.211, 7.531, 12.23], [1.005, 3.834, 15.894], [6.406, 5.576, 14.857], [8.086, 1.247, 11.076], [3.685, 10.566, 12.279], [8.79, 1.12, 9.62], [3.871, 9.936, 10.79], [4.376, 4.826, 8.067], [2.505, 2.45, 11.071], [7.834, 6.301, 9.812], [9.047, 2.317, 11.906], [1.096, 4.395, 9.381], [0.984, 4.418, 7.823], [5.044, 0.826, 8.857], [5.055, 0.82, 12.722], [9.368, 2.627, 7.316], [7.857, 10.227, 11.711], [7.318, 6.586, 5.162], [1.026, 5.926, 5.566], [5.529, 4.662, 5.706], [1.415, 10.76, 21.03], [4.079, 7.299, 23.287], [6.567, 2.053, 25.046], [4.08, 10.799, 23.289], [6.793, 3.923, 20.705], [6.609, 7.3, 23.09], [1.362, 7.295, 23.111], [2.776, 2.016, 21.217], [6.566, 5.551, 25.044], [3.767, 2.046, 25.107], [8.04, 5.536, 21.286], [9.006, 9.047, 25.11], [1.321, 5.546, 25.067], [6.566, 9.056, 25.04], [9.336, 3.792, 23.295], [4.518, 6.218, 17.375], [6.897, 10.586, 21.065], [4.255, 5.734, 19.331], [9.604, 9.074, 17.534], [10.746, 7.323, 19.531], [3.946, 9.508, 17.654], [6.608, 10.806, 23.086], [2.618, 7.297, 24.69], [10.761, 2.044, 21.474], [1.624, 7.339, 20.969], [9.519, 5.573, 19.822], [10.454, 2.044, 23.59], [9.635, 2.208, 19.702], [7.859, 10.798, 24.674], [2.786, 5.676, 20.948], [1.363, 10.798, 23.109], [5.449, 7.535, 19.503], [7.683, 10.138, 19.057], [2.618, 3.795, 24.69], [10.448, 10.778, 19.605], [10.451, 5.544, 23.592], [5.435, 9.104, 21.462], [7.859, 7.297, 24.677], [2.618, 10.797, 24.691], [9.336, 10.795, 23.293], [10.704, 9.036, 21.431], [2.334, 4.989, 18.223], [6.611, 3.796, 23.087], [1.804, 3.899, 21.051], [8.043, 8.946, 21.216], [5.374, 2.058, 21.354], [7.859, 3.794, 24.676], [3.766, 9.047, 25.106], [5.198, 5.549, 23.571], [6.828, 7.163, 20.958], [4.152, 9.079, 19.775], [1.363, 3.791, 23.108], [4.082, 3.798, 23.291], [3.32, 7.678, 16.862], [9.421, 8.917, 19.619], [6.051, 2.554, 18.971], [5.196, 9.05, 23.568], [5.199, 2.049, 23.57], [5.415, 10.818, 19.524], [1.322, 9.048, 25.067], [9.005, 5.544, 25.108], [10.133, 10.736, 15.065], [10.452, 9.047, 23.592], [6.164, 5.055, 19.16], [0.302, 5.526, 21.452], [2.721, 9.05, 21.215], [1.323, 2.048, 25.067], [9.009, 2.043, 25.109], [8.464, 3.878, 19.518], [9.336, 7.296, 23.298], [3.765, 5.548, 25.105], [8.213, 7.165, 19.332], [4.155, 1.903, 19.844], [10.507, 9.282, 15.98], [2.912, 10.895, 19.546], [6.309, 8.91, 13.52], [7.979, 1.792, 20.828], [9.888, 5.485, 17.67], [6.973, 1.133, 18.154], [1.058, 5.165, 17.023], [1.694, 6.612, 16.163], [2.458, 1.143, 12.295], [3.21, 1.01, 15.368], [2.924, 7.544, 19.093], [5.421, 4.964, 13.553], [6.022, 3.234, 13.27], [3.896, 1.889, 17.907], [3.775, 3.686, 19.808], [6.314, 11.213, 16.642], [5.442, 5.561, 21.435], [8.59, 1.835, 17.865], [1.152, 1.997, 14.304], [3.819, 4.713, 14.106], [0.501, 3.734, 19.545], [1.296, 1.127, 17.291], [2.918, 11.07, 17.019], [10.028, 7.966, 14.998], [4.567, 8.029, 15.361], [1.854, 9.254, 16.308], [6.949, 6.305, 17.22]]}, "run_times": ["melt and quench of 2 cells with the learned potential PET-MAD, 64 runs (172 atoms): 2,326 to 5,954 s each on 4 vCPUs (AMD EPYC, Intel Xeon).", "r²SCAN relaxation, 128 runs (172 atoms): 147 to 1,812 s each on 16 vCPUs (AMD EPYC, Intel Xeon).", "HSE06 single point, 4 runs (172 atoms): 486 to 867 s each on 16 vCPUs (AMD EPYC, Intel Xeon)."]}